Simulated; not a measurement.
{"formula": "Sr3LaPd4", "space_group": "P4/mmm", "property": "Bader charges", "method": {"name": "r²SCAN, with Bader's analysis of the density", "program": "our DFT code", "known_error": "In our tests on over 100 crystals, our DFT code's and VASP's mean charges of an element differed by 0.01 e in the median, and by about 0.3 e at most, in perchlorates, where our DFT code's match a calculation with all the electrons."}, "notes": ["Sites are numbered by element in the order of the structure's list, and are given only where an element's atoms differ by 0.05 e or more.", "A Bader charge is not an oxidation state: in a salt it's usually smaller, and in an alloy it also counts how the atoms share the space.", "Our own script averages the atoms' charges, and gives any maximum of the density on a bond between two like atoms of a non-metal or metalloid to those atoms.", "Electrons between the atoms, as in an electride, count as an atom's unless the density has a maximum there."], "structure": {"cell": {"a": 3.702, "c": 14.844}, "sites": [["Sr", "1a", 0, 0, 0], ["Sr", "2g", 0, 0, 0.2484], ["La", "1b", 0, 0, 0.5], ["Pd", "2h", 0.5, 0.5, 0.1248], ["Pd", "2h", 0.5, 0.5, 0.3917]], "relaxed_in": "r²SCAN", "starting_structure": "a calculated one from the Alexandria database"}, "values": {"mean_charges_e": {"Sr": 1.3, "La": 1.41, "Pd": -1.33}, "charges_of_unlike_sites_e": {"Pd1": -1.37, "Pd2": -1.3}, "mean_basin_volumes_Å3": {"Sr": 19.5, "La": 21.5, "Pd": 30.9}}, "ground_state": {"method": "r²SCAN", "program": "our DFT code", "energy_above_hull_meV_per_atom": 50, "magnetic_order": "none"}, "run_times": {"this_property": ["Our DFT code, r²SCAN single point with Bader charges (8 atoms, 484 k-points): 25 s on 4 vCPUs (AMD EPYC)."]}}